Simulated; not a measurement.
{"material": "amorphous Sb₅₀As₁₁Se₃₉", "nominal_atomic_percent": {"As": 11.0, "Sb": 50.0, "Se": 39.0}, "how_its_cells_were_made": "A learned potential (a NEP) cooled 6 melts of about 100 atoms (starting temperature 1200 K) at 0.7 to 2.1 K/ps, under 0.3 GPa, and another, PET-MAD, annealed them. VASP, in r²SCAN+rVV10 without spin, then relaxed each glass's atoms and volume at 0 K. The melts were cooled under a load, which was chosen to bring six trial glasses near their measured densities. So fast a quench leaves more disorder than a real glass has, and the composition may really crystallise or unmix.", "cell": "Number 3 of 6. One cell's values scatter about the glass's.", "atoms_in_the_cell": {"As": 11, "Sb": 49, "Se": 38}, "structure": {"method": "A learned potential's quench, last relaxed in r²SCAN+rVV10 by our DFT code.", "cubic_cell_side_angstrom": 14.348, "positions_angstrom": {"As": [[13.99, 7.3, 5.67], [13.8, 10.75, 4.81], [4.43, 0.63, 2.45], [10.21, 7.01, 0.73], [8.51, 6.96, 10.28], [6.92, 8.86, 2.54], [6.85, 10.68, 8.27], [4.74, 4.26, 13.68], [0.77, 13.56, 6.73], [13.42, 3.37, 11.13], [13.21, 7.78, 10.88]], "Sb": [[10.85, 7.97, 9.28], [0.03, 0.17, 11.59], [8.42, 5.43, 8.06], [8.35, 3.87, 13.04], [4.52, 13.31, 6.17], [5.75, 11.97, 10.37], [6.43, 2.02, 1.24], [8.67, 3.48, 3.67], [12.76, 11.99, 6.97], [6.86, 10.51, 4.69], [0.3, 1.4, 8.31], [2.39, 0.33, 4.77], [0.09, 9.87, 13.9], [12.7, 4.31, 13.58], [6.29, 8.37, 9.55], [11.32, 5.42, 7.94], [9.08, 8.6, 13.21], [14.32, 5.82, 3.41], [3.0, 1.09, 0.25], [12.93, 12.56, 3.02], [4.08, 3.36, 8.11], [5.73, 12.72, 1.73], [7.09, 1.8, 6.93], [0.25, 10.09, 10.1], [9.56, 8.66, 2.74], [6.3, 5.65, 11.92], [8.27, 0.45, 10.97], [8.02, 5.54, 1.04], [9.33, 11.44, 9.03], [4.58, 2.22, 11.88], [13.09, 3.56, 4.69], [2.33, 5.65, 13.57], [3.16, 10.06, 7.45], [1.89, 8.64, 5.16], [9.85, 13.62, 5.14], [6.52, 7.61, 14.06], [1.59, 12.88, 0.24], [2.59, 5.51, 10.73], [8.72, 7.84, 6.53], [11.66, 2.12, 0.93], [2.58, 4.84, 4.21], [3.65, 9.08, 1.26], [14.22, 5.56, 9.75], [6.27, 6.52, 3.7], [13.99, 1.67, 2.62], [5.84, 8.19, 6.06], [11.04, 3.29, 9.95], [11.96, 13.24, 10.35], [10.96, 12.13, 14.12]], "Se": [[4.15, 11.55, 14.32], [8.69, 13.95, 8.51], [12.39, 14.28, 5.16], [5.61, 3.78, 6.01], [11.78, 11.04, 11.92], [9.48, 2.56, 5.98], [12.39, 8.82, 4.64], [0.72, 3.31, 6.64], [10.98, 4.14, 2.57], [7.99, 12.32, 11.67], [13.14, 7.65, 13.25], [2.98, 8.16, 13.19], [10.51, 5.19, 12.32], [2.88, 6.43, 6.25], [8.79, 10.67, 0.39], [1.67, 12.74, 3.25], [5.5, 9.76, 11.66], [13.28, 9.5, 7.99], [2.28, 2.92, 10.89], [13.49, 14.17, 14.0], [9.57, 6.55, 4.46], [6.55, 0.16, 13.86], [1.11, 9.24, 1.88], [3.92, 6.29, 2.43], [6.54, 0.1, 5.0], [2.35, 8.67, 9.5], [10.13, 11.23, 6.43], [4.32, 0.75, 8.24], [12.04, 1.33, 8.31], [8.6, 1.18, 2.45], [4.52, 11.34, 3.86], [1.45, 2.97, 1.23], [12.38, 10.38, 1.14], [1.97, 12.81, 11.9], [1.99, 12.25, 8.42], [10.24, 12.23, 3.0], [6.06, 3.35, 9.87], [10.7, 0.48, 11.98]]}}, "density": {"method": "The volume that VASP's r²SCAN+rVV10 gave after the learned potential's quench.", "known_error": "It was about 4% under the measured density in 32 chalcogenide glasses and films.", "g_per_cm3": 5.5}, "thermal_conductivity": {"method": "Calculated by the harmonic theory of Allen and Feldman, in r²SCAN+rVV10 without spin, by our plane-wave PAW DFT code. That relaxed the cell's atoms again at its volume, to 0.003 eV/Å, and found its force constants by perturbation theory, at 300 eV and Γ. They were interpolated to 4×4×4 wavevectors, with the long-ranged forces of the Born charges. A mode's diffusivity sums its couplings to the others by the heat flux, and we gave that sum's delta function a Gaussian's standard deviation of 0.34 meV, which is four spacings of the lower half of the modes. The modes have Bose–Einstein statistics, and the structure is frozen at every temperature. Anharmonicity, the long free paths of sound waves, any electrons' heat and a film's interfaces are left out.", "known_error": "It usually reads low, and it failed its check on changes. For about 35 chalcogenide glasses and films at room temperature, it gave a median of about 0.75 of the measured value, and 0.6 to 1.15 for eight in ten. Most bulk selenides read about 0.7, as did Ge₂Sb₂Te₅, the best-measured film, while one laboratory's films and two Te-rich glasses mostly read high. It followed the changes among bulk Ge–Ga–Se glasses, but among like tellurides it did worse than assuming none. Other temperatures are unchecked, and many such glasses soften or crystallise below 600 K.", "at_300_k_w_per_m_k": 0.163, "along_x_y_and_z_at_300_k_w_per_m_k": [0.162, 0.157, 0.17], "by_temperature_w_per_m_k": {"100 K": 0.148, "150 K": 0.157, "200 K": 0.16, "250 K": 0.162, "300 K": 0.163, "400 K": 0.164, "500 K": 0.164, "600 K": 0.164}}, "dielectric_response": {"method": "Perturbation theory in r²SCAN+rVV10 by our DFT code, on one shifted k-point, with the ions' part from the harmonic modes at Γ. One soft mode can dominate that part in a cell.", "known_error": "These weren't checked against measurements, and defect levels in a quenched cell's gap can inflate them. In 99 chalcogenide cells the electronic constant was a median 6% above that of a method in VASP, and the static one 9%. In this cell, the program warned that the k-points may be too few for this response.", "electronic_dielectric_constant": 16.1, "static_dielectric_constant": 32.6, "mean_born_charges_e": {"As": -0.64, "Sb": 2.06, "Se": -2.47}}, "notes_on_the_results": {"remarks": ["2 of the 6 melts showed Bragg peaks at first, and ended amorphous only when cooled again, faster."]}, "run_times": ["r²SCAN+rVV10 relaxation, perturbation theory with a field and Allen–Feldman sums in our DFT code (98 atoms): 1,096 s on 16 vCPUs (AMD EPYC)."]}